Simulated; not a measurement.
{"formula": "LuIr", "space_group": "Pm-3m", "property": "relaxed structure and ground state", "method": {"name": "revPBE+D3", "program": "dft", "in_general": "The crystal is relaxed with density functional theory in a plane-wave PAW code, using revPBE+D3, with spin. That is revPBE, a GGA functional, with the D3(BJ) correction for dispersion forces. DFT starts from a learned potential's guess (PET-MAD or PET-OMat) where that lies near the starting structure, and from the starting structure too where the guess goes far. A few collinear magnetic orders are tried wherever a moment survives, and the relaxation keeps the starting symmetry unless such an order lowers it. All this is at 0 K, for perfectly ordered crystals, without zero-point energy, spin–orbit coupling or a Hubbard U."}, "structure": {"cell": {"a": 3.311}, "sites": [["Lu", "1a", 0, 0, 0], ["Ir", "1b", 0.5, 0.5, 0.5]], "relaxed_in": "revPBE+D3", "starting_structure": "a measured one from the Crystallography Open Database", "before_relaxation": {"space_group": "Pm-3m", "cell": {"a": 3.332}, "sites": [["Lu", "1a", 0, 0, 0], ["Ir", "1b", 0.5, 0.5, 0.5]]}}, "values": {"volume_Å3_per_atom": 18.14, "density_g_per_cm3": 16.8, "formation_energy_eV_per_atom": -0.885, "band_gap_eV": 0.0, "magnetic_order": "none"}, "measured": ["Measured at an unlisted temperature: a = 3.332 Å (Dwight et al., Acta Crystallographica 18, 835, 1965; COD 2310895). The relaxed volume is 1.9% smaller."], "notes_on_the_results": {"notes": ["Relaxed LuIr: space group Pm-3m, 2 atoms in the primitive cell, 18.14 Å³ per atom, 16.80 g/cm³", "Neighbours: Lu has 8 Ir at 2.87 Å and 6 Lu at 3.31 Å. Ir has 8 Lu at 2.87 Å and 6 Ir at 3.31 Å.", "Formation energy: −0.885 eV per atom, from hcp Lu (space group P6_3/mmc) and fcc Ir (space group Fm-3m).", "Magnetism: no moments. No lower state came from starting with parallel spins. The first, coarse run had moments, which died in the relaxation.", "Band gap (revPBE+D3): none, so it is a metal. The density of states at the Fermi level, averaged over about 0.1 eV, is 0.33 per eV per atom."]}, "run_times": {"this_calculation": ["revPBE+D3 single point, 4 runs (2 atoms): from 2 s (1,458 k-points, light settings) to 6 s (1,458 k-points, spin-polarised, light settings) on 4 vCPUs, summing to 13 s.", "revPBE+D3 relaxation, 3 runs (2 atoms): from 10 s (5,488 k-points, 4 steps) to 31 s (2,916 k-points, spin-polarised, 5 steps) on 4 vCPUs, summing to 60 s.", "revPBE+D3 single point with band energies (2 atoms, 1,372 k-points, bands at 204 k-points): 2 s on 4 vCPUs (AMD EPYC).", "s-dftd3, D3 dispersion energies at several volumes (2 atoms): 1 s on 4 vCPUs (AMD EPYC).", "Together these used 5.1 vCPU-minutes."]}}